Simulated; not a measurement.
{"formula": "Ag2O(SeO4)", "space_group": "Pnnm", "property": "altermagnetism and spin splitting", "method": {"name": "r²SCAN", "program": "dft", "known_error": "Its classing of a given order agreed with a second analysis for all 137 antiferromagnets in our tests, so it is as sure as the calculated order and structure."}, "notes": ["These values belong to the calculated collinear order, which may well not be the real one, and another order would have others.", "The remaining notes are on the crystal's structure and ground state.", "r²SCAN can choose the wrong magnetic order, or give one to a crystal that really has none."], "caution": "The crystal's structure or ground state is in some doubt; see the notes after the results.", "values": {"is_altermagnet": false, "largest_spin_moment_within_a_sphere_μB": 0.2}, "structure": {"cell": {"a": 8.929, "b": 9.168, "c": 6.635}, "sites": [["Ag", "4e", 0, 0, 0.2466], ["Ag", "4g", 0.3398, 0.122, 0], ["Se", "4g", 0.2782, 0.7435, 0], ["O", "4g", 0.1179, 0.0632, 0], ["O", "4g", 0.3666, 0.5783, 0], ["O", "4g", 0.4105, 0.8704, 0], ["O", "8h", 0.1772, 0.7533, 0.2047]], "relaxed_in": "r²SCAN", "starting_structure": "a calculated one from the Alexandria database"}, "ground_state": {"method": "r²SCAN", "program": "dft", "energy_above_hull_meV_per_atom": 95, "magnetic_order": "antiferromagnetic"}, "notes_on_the_results": {"notes": ["In the calculated order, spins are opposed in all of the Ag2–Ag2 pairs at 3.63 Å. An element's sites are numbered as they come in the structure. The real crystal's pattern can be another.", "It isn't an altermagnet, since an inversion takes one spin's atoms to the other's, which makes the two spins' bands the same at every k-point. None of the orders that were searched is one.", "The remaining notes are on the crystal's structure and ground state.", "In r²SCAN, a gap as narrow as this crystal's is often half the real one, or less."]}}